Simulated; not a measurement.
{"formula": "Sr6N3HI2", "space_group": "P-3m1", "property": "effective masses", "method": {"name": "r²SCAN+rVV10 without spin–orbit coupling or phonons, as the bare bands' conductivity masses, averaged over each edge's carriers at 300 K", "program": "The DFT code and BoltzTraP2 26.3.1", "known_error": "We have no test on bands as narrow as its holes', whose masses depend strongly on the functional, and whose real carriers often hop as small polarons, while in our tests the electrons' masses of 12 semiconductors were 8% off HSE06's."}, "notes": ["A carrier's mass is the harmonic mean over directions.", "The distance to the next band is the least at one k-point, among the states within 0.1 eV of the edge.", "Values are capped at 50 mₑ. A heavier mass is only rough, and the interpolation's noise can make it far too light.", "The remaining notes are on the crystal's structure and ground state.", "The gap in r²SCAN+rVV10 is typically 20 to 30% too narrow, by our tests."], "structure": {"cell": {"a": 3.937, "c": 21.612}, "sites": [["Sr", "2c", 0, 0, 0.2978], ["Sr", "2d", "1/3", "2/3", 0.0612], ["Sr", "2d", "1/3", "2/3", 0.5797], ["N", "1a", 0, 0, 0], ["N", "2d", "1/3", "2/3", 0.3589], ["H", "1b", 0, 0, 0.5], ["I", "2d", "1/3", "2/3", 0.8205]], "relaxed_in": "r²SCAN+rVV10", "starting_structure": "a calculated one, made by putting other elements into a structure from the Materials Project or the Crystallography Open Database and relaxing it with the learned potential PET-OMat"}, "values": {"electron_mass_mₑ": 0.76, "electron_masses_by_direction_mₑ": {"in the ab plane": 0.66, "along c": 1.1}, "electron_density_of_states_mass_mₑ": 1.9, "effective_density_of_conduction_states_at_300_K_per_cm3": 6.3e+19, "conduction_bottom_at": "L", "distance_to_the_next_conduction_band_eV": 0.02, "hole_mass_mₑ": 14, "hole_masses_by_direction_mₑ": {"in the ab plane": 9.6, "along c": "over 50"}, "hole_density_of_states_mass_mₑ": 25, "effective_density_of_valence_states_at_300_K_per_cm3": 3.2e+21, "valence_top_at": "L", "distance_to_the_next_valence_band_eV": 0.0}, "ground_state": {"method": "r²SCAN+rVV10", "program": "dft", "energy_above_hull_meV_per_atom": 9, "magnetic_order": "none"}, "notes_on_the_results": {"notes": ["Holes, whose edge lies at L: 9.61 mₑ in the ab plane and 190 along c, with a harmonic mean of 14.1. Their density-of-states mass, with all bands and valleys, is 25.5 mₑ. At the edge's own wavevector, the next band lies 0.02 eV lower. Among the states within 0.1 eV of the edge, that vertical distance falls to zero."]}, "run_times": {"this_property": ["r²SCAN+rVV10 single point with band energies (12 atoms, 36 k-points, bands at 27 k-points): 7 s on 4 vCPUs (AMD EPYC).", "r²SCAN+rVV10 single point with band energies, 5 runs (12 atoms, 36 k-points): from 9 s (bands at 129 k-points) to 19 s (bands at 320 k-points) on 16 vCPUs, summing to 61 s.", "BoltzTraP2, band interpolation and Boltzmann transport (12 atoms, 12 bands, 534 irreducible k-points): 20 s on 4 vCPUs (AMD EPYC).", "Together these used 18 vCPU-minutes."]}}